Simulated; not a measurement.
{"formula": "Ba2Cd2As2O", "space_group": "P6_3/mmc", "property": "orbital make-up of the electronic states", "method": {"name": "r²SCAN+rVV10, with Löwdin's projections of the states", "program": "our DFT code", "known_error": "In our tests on 61 crystals, our DFT code and VASP agreed within 0.05 eV on a centre and 1 point on a share nine times in ten, but another choice of orbitals often changes a share by 10 to 60% of itself, and typically moves a centre by 0.1 eV, or by 0.3 for an early metal's d and 0.7 for a metal's p."}, "notes": ["Our DFT code projects the states on free atoms' orbitals, made orthogonal by Löwdin's method, and our own script averages over energy, so counts and shares are approximate.", "A shell's centre is the mean energy of the middle 80% of its filled states, over all its element's atoms, and its marks are the means around their 10% and 90% points. Its count includes its share of the bonds, so a formally empty shell has one too.", "What a shell has below the lowest energy that is counted, as in the 2s bands of N, O and F, is left out, so its count can be short.", "In our tests against measurement (in arXiv:1505.05245 and arXiv:2007.11150), r²SCAN put the d states of Zn and Cd 1.6 to 3.2 eV too high.", "Energies are from the valence-band top, and states are counted down to −12 eV, or −17 for Ba 5p, Cd 4d and As 4s. A shell may have gaps between its marks, so its centre is a mean and needn't be a level. Weight in a distant band can pull a mark far out, and the centre too.", "The shares of the highest filled and the lowest empty state are means over any states that are degenerate with them. Those within 0.3 eV can differ, since a flatter band nearby can outweigh that state.", "The empty d shell of Ba is projected on for the shares, and not for the counts.", "The d shell of Ba is wide enough to take in part of the neighbours' states, so its weight in the filled states can be too high.", "These states are calculated without spin–orbit coupling, which would split Ba 5p.", "The remaining notes are on the crystal's structure and ground state.", "The gap of an oxide of Zn, Cd, In or tetravalent Sn in r²SCAN+rVV10 is often half the real one."], "caution": "Some of these results are doubtful; see the notes after them.", "values": {"filled_shells": {"Ba 5p": {"electrons_per_atom": 5.9, "centre_eV": -12.76, "lower_mark_eV": -13.4, "upper_mark_eV": -11.5}, "Cd 4d": {"electrons_per_atom": 10.0, "centre_eV": -8.53, "lower_mark_eV": -9.0, "upper_mark_eV": -8.0}, "As 4s": {"electrons_per_atom": 1.8, "centre_eV": -10.04, "lower_mark_eV": -11.2, "upper_mark_eV": -6.9}, "As 4p": {"electrons_per_atom": 4.7, "centre_eV": -1.71, "lower_mark_eV": -4.0, "upper_mark_eV": -0.7}, "O 2p": {"electrons_per_atom": 5.3, "centre_eV": -2.45, "lower_mark_eV": -4.4, "upper_mark_eV": -1.3}}, "shares_within_0.3_eV_of_the_valence_band_top_percent": {"As 4p": 83, "O 2p": 6, "Cd 4d": 4, "Ba 5d": 3, "the rest": 5}, "shares_within_0.3_eV_of_the_conduction_band_bottom_percent": {"As 4s": 30, "As 4p": 11, "Ba 5d": 9, "O 2p": 1, "the rest": 48}, "shares_of_the_highest_filled_state_percent": {"As 4p": 88, "Cd 4d": 4, "O 2p": 4, "the rest": 4}, "shares_of_the_lowest_empty_state_percent": {"As 4s": 35, "Ba 5d": 8, "As 4p": 3, "the rest": 54}}, "structure": {"cell": {"a": 4.52, "c": 20.151}, "sites": [["Ba", "2a", 0, 0, 0], ["Ba", "2b", 0, 0, 0.25], ["Cd", "4f", "1/3", "2/3", 0.1367], ["As", "4f", "1/3", "2/3", 0.6035], ["O", "2c", "1/3", "2/3", 0.25]], "relaxed_in": "r²SCAN+rVV10", "starting_structure": "a calculated one from the Open Quantum Materials Database"}, "ground_state": {"method": "r²SCAN+rVV10", "program": "our DFT code", "energy_above_hull_meV_per_atom": 0, "magnetic_order": "none"}, "notes_on_the_results": {"notes": ["The highest energy at which Ba 5p holds most of the states is −11.66 eV, and the next band begins 0.75 eV above that.", "At the conduction-band bottom the band is so light that few k-points lie near it, so the shares within 0.3 eV of it may be off by 10 points.", "The rest of the states lies in shells that aren't named, such as most elements' outer s, or in no orbital, as between the atoms. At the conduction-band bottom it is so large that the named shells are a poor description. Most metals' empty p shells aren't projected on, so their neighbours' counts and shares take in part of that weight."]}, "run_times": {"this_property": ["Our DFT code, r²SCAN+rVV10 single point with density of states, 2 runs (14 atoms, 192 k-points, 588-point k-mesh for the density of states): 12 to 38 s each on 16 vCPUs.", "Of these, the runs added for the analysis of the shells (methods run: r²SCAN+rVV10) used 3.2 vCPU-minutes.", "Of these, the runs added for the analysis of the band edges (methods run: r²SCAN+rVV10) used 10 vCPU-minutes.", "A calculation may also rest on runs that weren't added for it."]}}